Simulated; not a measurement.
{"formula": "Ni5HfO4(BO3)2", "space_group": "Pnma", "property": "effective masses", "method": {"name": "r²SCAN+U without spin–orbit coupling or phonons, as the bare bands' conductivity masses, averaged over each edge's carriers at 300 K", "program": "The DFT code and BoltzTraP2 26.3.1"}, "notes": ["A carrier's mass is the harmonic mean over directions.", "The distance to the next band is the least at one k-point, among the states within 0.1 eV of the edge.", "The moments are held in their order, which a real crystal may have lost at 300 K. Another order, even of nearly the same energy, can halve or double a heavy mass.", "Values are capped at 50 mₑ. A heavier mass is only rough, and the interpolation's noise can make it far too light.", "The calculated cell is nearly 2 copies of a smaller one. That folds the bands, so the next band can be the same one, brought from another wavevector.", "These masses can depend strongly on the U, and with the same U two codes differed by a quarter in one of our tests. Real carriers in such a crystal may hop as small polarons, which are left out.", "The remaining notes are on the crystal's structure and ground state.", "In our tests on oxides of divalent Mn or Ni, the gap in r²SCAN with a U was mostly too narrow, by up to 1.8 eV.", "r²SCAN+U can choose the wrong magnetic order, or give one to a crystal that really has none."], "caution": "Some of these results are doubtful; see the notes after them.", "structure": {"cell": {"a": 9.326, "b": 6.115, "c": 12.332}, "sites": [["Ni", "4a", 0, 0, 0], ["Ni", "4c", 0.0068, 0.25, 0.4977], ["Ni", "4c", 0.2619, 0.25, 0.386], ["Ni", "8d", 0.0009, 0.5056, 0.7169], ["Hf", "4c", 0.2397, 0.25, 0.8833], ["B", "4c", 0.2274, 0.25, 0.1439], ["B", "4c", 0.2772, 0.25, 0.6352], ["O", "4c", 0.1298, 0.25, 0.6401], ["O", "4c", 0.1517, 0.25, 0.2392], ["O", "4c", 0.1533, 0.25, 0.0451], ["O", "4c", 0.3521, 0.25, 0.7335], ["O", "4c", 0.3534, 0.25, 0.5399], ["O", "4c", 0.3752, 0.25, 0.1428], ["O", "8d", 0.1019, 0.4984, 0.8559], ["O", "8d", 0.1116, 0.5054, 0.4239]], "relaxed_in": "r²SCAN+U (U = 2.4 eV on Ni)", "starting_structure": "a measured one from the Crystallography Open Database"}, "values": {"electron_mass_mₑ": 8.3, "electron_masses_by_direction_mₑ": {"along b": 3.0, "along a": 49, "along c": "over 50"}, "electron_density_of_states_mass_mₑ": 10, "effective_density_of_conduction_states_at_300_K_per_cm3": 8.5e+20, "distance_to_the_next_conduction_band_of_its_spin_eV": 0.0, "hole_mass_mₑ": 4.3, "hole_masses_by_direction_mₑ": {"along b": 2.2, "along a": 4.7, "along c": 39}, "hole_density_of_states_mass_mₑ": 4.5, "effective_density_of_valence_states_at_300_K_per_cm3": 2.4e+20, "distance_to_the_next_valence_band_of_its_spin_eV": 0.02}, "ground_state": {"method": "r²SCAN+U", "program": "dft", "energy_above_hull_meV_per_atom": 0, "magnetic_order": "antiferromagnetic"}, "notes_on_the_results": {"notes": ["Electrons: 2.95 mₑ along b, 49.3 along a and 550 along c, with a harmonic mean of 8.32. Their density-of-states mass, with all bands and valleys, is 10.4 mₑ. At the edge's own wavevector, the next band of its spin lies 0.15 eV higher. Among the states within 0.1 eV of the edge, that vertical distance falls to zero."], "on_the_method": {"known_error": "We have no test on magnets or on bands as narrow as its electrons' and holes', whose masses depend strongly on the functional and the U, and whose real carriers often hop as small polarons."}}, "run_times": {"this_property": ["r²SCAN+U single point with band energies, 13 runs (72 atoms, 60 k-points, spin-polarised): from 61 s (bands at 2 k-points) to 4.5 min (bands at 129 k-points) on 16 vCPUs (AMD EPYC), summing to 44 min.", "BoltzTraP2, band interpolation and Boltzmann transport (72 atoms, 34 bands, 477 irreducible k-points): 22 s on 4 vCPUs (AMD EPYC).", "Together these used 12 vCPU-hours."]}}